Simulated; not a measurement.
{"formula": "Pb2TeS", "space_group": "R-3m", "property": "relaxed structure and formation energy", "method": {"name": "r²SCAN+rVV10", "program": "dft", "known_error": "On compounds with a large volume per atom in our tests, it missed measured formation enthalpies by 0.06 eV per atom and volumes by 1.7% on average. Its competing phases and elements may have used any of our builds. Put on one zero, their energies agreed within 0.13 meV per atom in nine of ten, but about one magnetic run in fifty ended in another state."}, "notes": ["A learned potential took the relaxation's first steps, and DFT finished it. No distortion of lower symmetry was looked for, except any that an order of spins or orbitals brings, so the crystal may be unstable against one.", "The values with spin–orbit coupling rest on a further run, with no atom moved. All the others leave it out. In our tests on four compounds of Pb, formation energies lay 0.12 eV per atom below measured enthalpies on average without the coupling, and 0.03 below with it.", "The hull is built from a list of measured and predicted phases of these elements, in the same method. Most of those were relaxed by a learned potential and then loosely by DFT, which in a few left the potential's cell as it was.", "Without spin–orbit coupling, which lowers free atoms of Tl, Pb, Bi and Po, the cohesive energy is too high.", "The formation energy is relative to fcc Pb, trigonal Te and orthorhombic S₈.", "The relaxed crystal is itself among the listed phases, one from the Materials Project.", "Its two gaps alone don't show whether spin–orbit coupling has inverted the bands.", "Without spin–orbit coupling, the gap in r²SCAN+rVV10 of a compound of Pb, Bi or Po can be far wider than the real one, as it is in PbTe and Bi₂Te₃.", "With spin–orbit coupling a gap in r²SCAN+rVV10 is usually too narrow, unless the bands are inverted, so it needn't be nearer the real one than the gap without."], "structure": {"cell": {"a": 4.396, "c": 21.479}, "sites": [["Pb", "6c", 0, 0, 0.2414], ["Te", "3a", 0, 0, 0], ["S", "3b", 0, 0, 0.5]], "relaxed_in": "r²SCAN+rVV10", "before_relaxation": {"source": "a calculated one from the Materials Project", "space_group": "R-3m", "cell": {"a": 4.444, "c": 21.78}, "sites": [["Pb", "6c", 0, 0, 0.2417], ["Te", "3a", 0, 0, 0], ["S", "3b", 0, 0, 0.5]]}}, "values": {"formation_energy_eV_per_atom": -0.557, "energy_above_hull_meV_per_atom": 23, "cohesive_energy_eV_per_atom": 3.5, "band_gap_eV": 0.79, "gap_is_direct": false, "least_direct_gap_eV": 0.82, "density_g_per_cm3": 7.95, "volume_Å3_per_atom": 29.96, "magnetic_order": "none", "formation_energy_with_spin_orbit_eV_per_atom": -0.452, "band_gap_with_spin_orbit_eV": 0.13, "least_direct_gap_with_spin_orbit_eV": 0.15, "dimensions_of_bonding": 3, "is_polar": false, "nearest_neighbours_Å": {"Pb–S": 3.0, "Pb–Te": 3.22}, "neighbours": {"Pb": "3 S at 3.00 Å and 3 Te at 3.22 Å [PbS₃Te₃ octahedron, angles 86 to 94°]", "Te": "6 Pb at 3.22 Å", "S": "6 Pb at 3.00 Å"}, "lowest_mixture_of_other_formulas": [{"formula": "PbS", "space_group": "Fm-3m", "share_of_atoms": 0.5, "formation_energy_eV_per_atom": -0.671, "structure_is_from": "the Materials Project"}, {"formula": "PbTe", "space_group": "Fm-3m", "share_of_atoms": 0.5, "formation_energy_eV_per_atom": -0.489, "structure_is_from": "the Materials Project"}], "energy_above_that_mixture_meV_per_atom": 23}, "notes_on_the_results": {"notes": ["Through its 3 Te and 3 S, Pb shares edges with 12 Pb, and corners with 6 Pb (Pb–S/Te–Pb 180°).", "Learned potentials relaxed some other structures of this formula and put them higher, and DFT didn't calculate them. The nearest is in space group P4/mmm, and is estimated to lie about 60 meV per atom higher.", "No moments survive from a start with parallel spins.", "The band gap is indirect, from Γ to the zone-boundary point k = (0, 0.5, 1). The least direct gap lies at the zone-boundary point k = (0, 0.5, 1). Here k is in the reciprocal axes of the conventional cell."]}, "run_times": {"relaxation_and_ground_state": ["The learned potential PET-MAD, first guess at the structure, which DFT may not use (4 atoms): 11 s on 4 vCPUs (AMD EPYC).", "r²SCAN+rVV10 single point, 2 runs (4 atoms, 108 k-points): 4 s and 6 s (spin-polarised) on 4 vCPUs (Intel Xeon).", "r²SCAN+rVV10 relaxation, 2 runs (4 atoms): 12 s (196 k-points, 6 steps) and 12 s (392 k-points, 4 steps) on 4 vCPUs (Intel Xeon Platinum 8488C).", "r²SCAN+rVV10 single point with band energies (4 atoms, 196 k-points, bands at 98 k-points): 3 s on one H100 GPU.", "r²SCAN+rVV10 single point with band energies (4 atoms, 196 k-points, bands at 8 k-points): 4 s on 4 vCPUs (Intel Xeon 6975P-C).", "r²SCAN+rVV10+SOC single point with band energies, 2 runs (4 atoms, 108 k-points): 8 s (with a search for the band edges over many further k-points) and 9 s (bands at 7 k-points) on 4 vCPUs.", "Together these used 4.4 vCPU-minutes and 3 s of an H100."]}}